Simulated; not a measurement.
{"formula": "Ta2Fe3Al", "space_group": "P6_3/mmc", "property": "electric field gradients and quadrupole couplings", "method": {"name": "r²SCAN", "program": "dft", "known_error": "In our tests on 74 crystals, none a known magnet or with a U, 83 quadrupole couplings lay typically 10% from the measured ones, but small ones can be far off, and in four salts with nearly degenerate d orbitals Fe's Mössbauer splittings were mostly 1.6 to 3 times too large."}, "notes": ["The gradients are for atoms at rest. Vzz is the tensor's principal value of largest size. A coupling is the size of eQVzz/h, for the isotope's tabulated quadrupole moment Q (Stone, IAEA, INDC(NDS)-0833, 2021).", "Spin–orbit coupling is left out, which can move the gradients at and beside Ta. In our tests it moved some heavy elements' by next to nothing, and Bi's in Bi₂Se₃ by over half.", "The gradients are those of the magnetic state, whose order, uneven filling of the orbitals or slight distortion can give a site a gradient or an asymmetry that the structure's symmetry forbids. Where it makes a site's atoms differ, the largest is given. An NQR line leaves out the hyperfine field of that order, which would split it.", "The remaining notes are on the crystal's structure and ground state.", "r²SCAN can give a metal moments that are too large, or that the real one lacks, and can choose the wrong order."], "caution": "Some of these results are doubtful; see the notes after them.", "structure": {"cell": {"a": 4.847, "c": 8.059}, "sites": [["Ta", "4f", "1/3", "2/3", 0.0639], ["Fe", "6h", 0.828, 0.656, 0.25], ["Al", "2a", 0, 0, 0]], "relaxed_in": "r²SCAN", "starting_structure": "a calculated one from the Alexandria database"}, "values": {"sites": {"Ta": {"Vzz_1e21_V_per_m2": -4.03, "asymmetry": 0.0, "isotope": "181Ta", "quadrupole_coupling_size_MHz": 309, "highest_NQR_line_MHz": 66.3}, "Fe": {"Vzz_1e21_V_per_m2": -3.32, "asymmetry": 0.07}, "Al": {"Vzz_1e21_V_per_m2": -1.5, "asymmetry": 0.0, "Vzz_axis": "along c", "isotope": "27Al", "quadrupole_coupling_size_MHz": 5.31, "highest_NQR_line_MHz": 1.59}}}, "ground_state": {"method": "r²SCAN", "program": "dft", "energy_above_hull_meV_per_atom": 0, "magnetic_order": "antiferromagnetic"}, "notes_on_the_results": {"notes": ["By Löwdin's projections, Al's p orbital along the axis of Vzz holds 0.98 electrons, and the two across it 0.92 each on average. These counts move charge from anions to cations, so they compare only between sites with like neighbours, and to about 0.03 electron. In our tests an imbalance of under 0.2 electron followed the gradient poorly.", "At Ta and Fe, a coarser mesh of k-points may change the gradient by up to a quarter, or by 0.04 × 10²¹ V/m² where it is small."]}, "run_times": {"this_property": ["r²SCAN single point with electric field gradients, 2 runs (12 atoms, spin-polarised): 37 s (600 k-points) and 67 s (1,352 k-points) on 16 vCPUs (AMD EPYC).", "r²SCAN single point (12 atoms, 600 k-points, spin-polarised): 45 s on 16 vCPUs (AMD EPYC).", "Together these used 40 vCPU-minutes."]}}